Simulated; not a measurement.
{"formula": "C16H10Br2F4N2", "space_group": "P-1", "property": "relaxed structure and formation energy", "method": {"name": "r²SCAN+rVV10", "program": "dft", "known_error": "On molecular and organic crystals with hydrogen in our tests, none with a Hubbard U, it put 14 formation energies 0.1 eV per atom below their measured enthalpies, and made volumes 5% too small, on average. Its competing phases and elements may have used any of our builds. Put on one zero, their energies agreed within 0.13 meV per atom in nine of ten, but about one magnetic run in fifty ended in another state."}, "notes": ["The hull is built from a list of measured and predicted phases of these elements, in the same method. Most of those were relaxed by a learned potential and then loosely by DFT, which in a few left the potential's cell as it was.", "The formation energy leaves out zero-point energy, which matters with so much hydrogen.", "The cohesive energy is relative to free atoms, and not to free molecules.", "An organic compound can lie far above the hull and still keep, since its bonds change only over high barriers.", "The groups are judged by their atoms' distances, and leave out bonds to metals.", "A label such as C1 counts that element's sites, in the structure's order.", "The formation energy is relative to graphite, H₂ molecules, N₂ molecules, solid Br₂ and F₂ molecules.", "Our list of phases has no other structure of this formula, so none was compared.", "In a crystal of molecules, the gap in r²SCAN+rVV10 was typically 35 to 45% narrower than by G₀W₀ in our tests."], "values": {"formation_energy_eV_per_atom": -0.226, "energy_above_hull_meV_per_atom": 338, "cohesive_energy_eV_per_atom": 5.01, "band_gap_eV": 3.02, "gap_is_direct": false, "least_direct_gap_eV": 3.1, "density_g_per_cm3": 2.0, "volume_Å3_per_atom": 11.4, "magnetic_order": "none", "covalent_groups_of_non_metals_per_formula_unit": {"C16H10BrF4N2": 1}, "dimensions_of_bonding": 0, "is_polar": false, "nearest_neighbours_Å": {"C–H": 1.07, "C–F": 1.33, "C–N": 1.33, "C–C": 1.35, "C–Br": 1.89, "H–Br": 2.52}, "neighbours": {"C1, C2, C3, C4 and C5": "1 H at 1.08 to 1.09 Å and 2 C at 1.39 Å (C–C–C 119 to 121°)", "C6": "3 C (2 at 1.39 and 1 at 1.51 Å)", "C7, C11, C12 and C16": "1 F at 1.33 to 1.34 Å and 2 C at 1.38 to 1.39 Å", "C8": "2 C at 1.39 Å (118° apart) and 1 Br at 1.89 Å", "C9": "2 H at 1.09 Å (107° apart), 1 N at 1.46 Å and 1 C at 1.51 Å (N–C–C 111°)", "C10": "1 H at 1.08 Å and 2 N at 1.33 and 1.34 Å (N–C–N 108°)", "C13 and C15": "1 H at 1.07 to 1.08 Å, 1 C at 1.35 Å and 1 N at 1.38 Å (C–C–N 107°)", "C14": "2 C at 1.38 and 1.39 Å and 1 N at 1.41 Å", "H1, H2, H3, H4, H5, H6, H7, H8, H9 and H10": "1 C at 1.07 to 1.09 Å", "N1 and N2": "3 C at 1.33 to 1.46 Å", "Br1": "1 H at 2.52 Å", "Br2": "1 C at 1.89 Å", "F1, F2, F3 and F4": "1 C at 1.33 to 1.34 Å"}, "lowest_mixture_of_other_formulas": [{"formula": "C", "share_of_atoms": 0.471}, {"formula": "NH4(HF)3F", "space_group": "R3c", "share_of_atoms": 0.353, "formation_energy_eV_per_atom": -1.365, "structure_is_from": "the Materials Project"}, {"formula": "NH4Br3", "space_group": "Pnma", "share_of_atoms": 0.147, "formation_energy_eV_per_atom": -0.467, "structure_is_by_analogy": true}, {"formula": "NH4Br", "space_group": "P-43m", "share_of_atoms": 0.022, "formation_energy_eV_per_atom": -0.6, "structure_is_from": "the Materials Project"}, {"formula": "N2", "space_group": "P4_2/mnm", "share_of_atoms": 0.007, "formation_energy_eV_per_atom": -0.047, "structure_is_from": "the Materials Project"}], "energy_above_that_mixture_meV_per_atom": 338}, "structure": {"cell": {"a": 6.856, "b": 10.642, "c": 11.742, "alpha": 104.42, "beta": 103.59, "gamma": 101.66}, "sites": [["C", "2i", 0.098, 0.133, 0.329], ["C", "2i", 0.1141, 0.0678, 0.2147], ["C", "2i", 0.1512, 0.0815, 0.4263], ["C", "2i", 0.185, 0.9529, 0.1982], ["C", "2i", 0.2249, 0.9677, 0.4103], ["C", "2i", 0.2437, 0.9029, 0.2962], ["C", "2i", 0.2964, 0.4935, 0.6808], ["C", "2i", 0.3071, 0.5852, 0.6151], ["C", "2i", 0.3264, 0.7804, 0.2825], ["C", "2i", 0.329, 0.6913, 0.0693], ["C", "2i", 0.3414, 0.5363, 0.8075], ["C", "2i", 0.3624, 0.7216, 0.6799], ["C", "2i", 0.3602, 0.1871, 0.9216], ["C", "2i", 0.4001, 0.6727, 0.8719], ["C", "2i", 0.378, 0.1577, 0.8062], ["C", "2i", 0.4068, 0.7649, 0.8068], ["H", "2i", 0.0479, 0.2245, 0.342], ["H", "2i", 0.0746, 0.1096, 0.1397], ["H", "2i", 0.1367, 0.1308, 0.5151], ["H", "2i", 0.1974, 0.9038, 0.1083], ["H", "2i", 0.1718, 0.6247, 0.0327], ["H", "2i", 0.2028, 0.6863, 0.257], ["H", "2i", 0.2343, 0.155, 0.957], ["H", "2i", 0.2697, 0.9292, 0.4869], ["H", "2i", 0.2709, 0.089, 0.7202], ["H", "2i", 0.4392, 0.788, 0.3686], ["N", "2i", 0.4282, 0.7652, 0.1858], ["N", "2i", 0.4544, 0.7198, 1.0017], ["Br", "2i", 0.1359, 0.4033, 0.148], ["Br", "2i", 0.2422, 0.5247, 0.4419], ["F", "2i", 0.2431, 0.361, 0.6226], ["F", "2i", 0.33, 0.4462, 0.8681], ["F", "2i", 0.369, 0.8139, 0.6208], ["F", "2i", 0.4519, 0.8963, 0.8671]], "relaxed_in": "r²SCAN+rVV10", "before_relaxation": {"source": "a measured one from the Crystallography Open Database", "space_group": "P-1", "cell": {"a": 6.977, "b": 10.743, "c": 11.812, "alpha": 103.7, "beta": 102.66, "gamma": 103.07}, "sites": [["C", "2i", 0.1023, 0.125, 0.3252], ["C", "2i", 0.1097, 0.0597, 0.2102], ["C", "2i", 0.157, 0.0737, 0.4208], ["C", "2i", 0.1763, 0.9461, 0.1925], ["C", "2i", 0.2259, 0.9612, 0.4033], ["C", "2i", 0.2363, 0.897, 0.2889], ["C", "2i", 0.2961, 0.4872, 0.6794], ["C", "2i", 0.3027, 0.5776, 0.6119], ["C", "2i", 0.3135, 0.7735, 0.2731], ["C", "2i", 0.3191, 0.6875, 0.0615], ["C", "2i", 0.3402, 0.5314, 0.8045], ["C", "2i", 0.352, 0.7122, 0.6736], ["C", "2i", 0.3719, 0.1918, 0.9306], ["C", "2i", 0.3924, 0.6667, 0.8657], ["C", "2i", 0.3935, 0.1632, 0.8174], ["C", "2i", 0.3949, 0.757, 0.7981], ["H", "2i", 0.0603, 0.2041, 0.3382], ["H", "2i", 0.0691, 0.0928, 0.1438], ["H", "2i", 0.147, 0.1159, 0.4987], ["H", "2i", 0.1808, 0.9017, 0.1137], ["H", "2i", 0.1845, 0.6265, 0.0321], ["H", "2i", 0.1961, 0.6923, 0.2526], ["H", "2i", 0.2551, 0.1557, 0.9544], ["H", "2i", 0.2662, 0.9279, 0.4696], ["H", "2i", 0.2943, 0.1012, 0.7461], ["H", "2i", 0.4112, 0.7805, 0.3506], ["N", "2i", 0.4155, 0.7605, 0.1766], ["N", "2i", 0.4449, 0.7151, 0.995], ["Br", "2i", 0.1377, 0.3964, 0.1464], ["Br", "2i", 0.2403, 0.5158, 0.4414], ["F", "2i", 0.2469, 0.3556, 0.6241], ["F", "2i", 0.3322, 0.4431, 0.8671], ["F", "2i", 0.3554, 0.8027, 0.6122], ["F", "2i", 0.4372, 0.8869, 0.8557]]}}, "measured": ["Measured at 100 K: a = 6.977 Å, b = 10.743 Å, c = 11.812 Å, α = 103.70°, β = 102.66° and γ = 103.07° (Arcus et al., CrystEngComm, 2013; COD 7211414). The relaxed volume is 3.4% smaller. In the measured cell, the relaxed fractional coordinates put every atom but H within 0.15 Å of its measured place, and every H within 0.30 Å. A measured place of H is often rough, above all where it was found with X-rays, which hardly see H and put it too near the atom that it is bonded to."], "notes_on_the_results": {"notes": ["DFT reaches this structure both by itself and after a learned potential has taken the relaxation's first steps. No distortion of lower symmetry was looked for, except any that an order of spins or orbitals brings, so the crystal may be unstable against one.", "The strongest bonds, judged by their lengths, form separate C₁₆H₁₀N₂BrF₄ groups and single Br atoms, and the shortest contact between those is H–F at 2.29 Å. That joins two of one kind of part, and not parts of different kinds. Between atoms other than H it is N–F at 3.00 Å.", "No moments survive from a start with parallel spins.", "The band gap is indirect, from the zone-boundary point k = (0, 0, 0.5) to the zone-boundary point k = (−0.5, 0.5, 0.5). The least direct gap lies at a point near k = (0, −0.21, 0.23). Here k is in the reciprocal axes of the conventional cell."]}, "run_times": {"relaxation_and_ground_state": ["The learned potential PET-MAD, first guess at the structure, which DFT may not use (68 atoms): 73 s on 4 vCPUs (AMD EPYC).", "r²SCAN+rVV10 single point, 2 runs (68 atoms, 12 k-points, spin-polarised): 22 s each on 16 vCPUs (Intel Xeon).", "r²SCAN+rVV10 relaxation, 4 runs (68 atoms): from 23 s (12 k-points, 2 steps) to 84 s (12 k-points, 14 steps) on 16 vCPUs (Intel Xeon), summing to 3.6 min.", "r²SCAN+rVV10 single point with band energies, 3 runs (68 atoms, 12 k-points): from 25 s (bands at 15 k-points) to 73 s (bands at 84 k-points) on 16 vCPUs (Intel Xeon), summing to 2.6 min.", "Together these used 1.9 vCPU-hours."]}}